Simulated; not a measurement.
{"formula": "PbMoO4", "space_group": "I4_1/a", "property": "the optical frequencies, with the atoms that move in each", "method": {"name": "lattice dynamics at Γ, starting from the crystal as relaxed in MS2", "program": "VASP 6.6.1", "run_in": "MS2", "as_run": ["VASP calculated the vibrations at Γ from displacements in MS2, for the relaxed crystal."], "in_general": "The harmonic frequencies at the zone centre of the primitive cell are calculated in the ground state's own method and magnetic order, for a metal or an insulator. They leave out the longitudinal shift, anharmonicity and the rest of the zone, so they can't show that a crystal is stable. Against 15 or more crystals' measurements, r²SCAN's and HSE06's highest frequency was typically 2 or 3% off, more if soft. Our DFT code gives the force constants, or VASP the forces on displaced atoms, from which our own scripts take them. The scripts impose the crystal's symmetry and the acoustic sum rule, and find the modes."}, "notes": ["VASP calculated the vibrations at Γ from displacements in MS2, for the relaxed crystal."], "values": {"lowest_optical_vibration_at_Γ_in_cm⁻¹": 60, "highest_vibration_at_Γ_without_the_longitudinal_shift_in_cm⁻¹": 875}, "structure": {"origin_choice": 2, "cell": {"a": 5.438, "c": 12.023}, "sites": [["Pb", "4a", 0, 0.25, 0.125], ["Mo", "4b", 0, 0.25, 0.625], ["O", "16f", 0.1403, 0.0163, 0.7066]], "relaxed_in": "MS2", "starting_structure": "a measured one from the Crystallography Open Database"}, "notes_on_the_results": {"notes": ["Optical vibrations at Γ in cm⁻¹, each with the element that has the largest share of its kinetic energy: 60 (×2, 97% Pb), 69 (43% Pb), 71 (89% Pb), 74 (65% Mo), 83 (×2, 38% Pb), 110 (×2, 94% O), 110 (×2, 51% Mo), 176 (100% O), 197 (×2, 83% O), 211 (100% O), 253 (85% O), 295 (×2, 81% O), 312 (100% O), 313 (100% O), 351 (97% O), 355 (×2, 92% O), 367 (95% O), 385 (100% O), 752 (×2, 77% O), 757 (81% O), 759 (×2, 76% O), 775 (74% O), 874 (100% O), 875 (100% O). In a polar crystal these are the transverse frequencies.", "Each element's frequency in cm⁻¹, if one of its atoms moved in every primitive cell, all in step, with the other atoms held, as a root mean square over sites and directions: Pb 67, Mo 388 and O 474. The root mean square of all the frequencies at Γ, with the three acoustic ones as zero, is 419 cm⁻¹."]}, "run_times": {"this_calculation": ["VASP, MS2 forces in one displaced cell for Γ phonons, 14 runs (12 atoms, 75 k-points): 2.2 to 4.5 min each on 16 vCPUs, summing to 47 min."]}}